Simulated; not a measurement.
{"formula": "Ba2InF8", "space_group": "C2/m", "property": "Bader charges", "method": {"name": "r²SCAN, with Bader's analysis of the density", "program": "our DFT code", "known_error": "In our tests on over 100 crystals, our DFT code's and VASP's mean charges of an element differed by 0.01 e in the median, and by about 0.3 e at most, in perchlorates, where our DFT code's match a calculation with all the electrons."}, "notes": ["Sites are numbered by element in the order of the structure's list, and are given only where an element's atoms differ by 0.05 e or more.", "A Bader charge is not an oxidation state: in a salt it's usually smaller, and in an alloy it also counts how the atoms share the space.", "Our own script averages the atoms' charges, and gives any maximum of the density on a bond between two like atoms of a non-metal or metalloid to those atoms.", "The remaining notes are on the crystal's structure and ground state.", "Where the moments lie on non-metals, the gap in r²SCAN can be far narrower than a hybrid functional's.", "r²SCAN can choose the wrong magnetic order, or give one to a crystal that really has none."], "caution": "The crystal's structure or ground state is in some doubt; see the notes after the results.", "values": {"mean_charges_e": {"Ba": 1.74, "In": 2.2, "F": -0.71}, "charges_of_unlike_sites_e": {"F1": -0.77, "F2": -0.78, "F3": -0.84, "F4": -0.45}, "mean_basin_volumes_Å3": {"Ba": 22.9, "In": 11.0, "F": 13.8}}, "structure": {"cell": {"a": 14.996, "b": 4.425, "c": 5.378, "beta": 110.53}, "sites": [["Ba", "4i", 0.3234, 0, 0.3125], ["In", "2a", 0, 0, 0], ["F", "4i", 0.0862, 0, 0.3895], ["F", "4i", 0.1253, 0, 0.9263], ["F", "4i", 0.2803, 0, 0.7496], ["F", "4i", 0.4959, 0, 0.1762]], "relaxed_in": "r²SCAN", "starting_structure": "a calculated one from the Alexandria database"}, "ground_state": {"method": "r²SCAN", "program": "our DFT code", "energy_above_hull_meV_per_atom": 98, "magnetic_order": "ferromagnetic", "kind_of_order_is_decided_in_this_method": false}, "notes_on_the_results": {"notes": ["The remaining notes are on the crystal's structure and ground state.", "The magnetic order is undecided, since the lowest states are too close to rank with confidence.", "The gap depends on the order: in r²SCAN and on the same k-points, another state, with opposed spins and no net moment, has a gap that is 0.13 eV wider."]}, "run_times": {"this_property": ["Our DFT code, r²SCAN single point with Bader charges (11 atoms, 240 k-points, spin-polarised): 27 s on 16 vCPUs (AMD EPYC)."]}}